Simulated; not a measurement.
{"formula": "CuSbS3", "space_group": "R-3", "property": "point defect", "of": {"defect": "Co on Cu's site"}, "method": {"name": "r²SCAN+rVV10 supercell at one k-point, searched from several starting structures in PBEsol, corrected for its size, and set against HSE06's band edges", "program": "VASP 6.6.1, with our DFT code for the band edges and the permittivity, and pydefect 0.10.1 for the correction", "known_error": "Twenty-nine levels of Ti to Cu, nearly all in tetrahedral semiconductors, were 0.2 eV from measured ones on average, but both in gaps of over 3.5 eV were 0.8 too high; formation energies were 0.5 eV off for Schottky and Frenkel pairs, nearly all in halides, and a like calculation of neutral oxygen vacancies was 0.8 eV off."}, "notes": ["Where Co has a partly filled d or f shell, its levels are less sure, since r²SCAN misplaces such a shell.", "Only the nearest neighbours are listed, so longer bonds may be left out.", "The remaining notes are on the crystal's structure and ground state.", "r²SCAN+rVV10 puts Cu's and Ag's filled d levels too high, so such a compound's gap is typically 0.6 to 1.1 eV too narrow, and can close."], "caution": "Some of these results are doubtful; see the notes after them.", "values": {"host_band_gap_eV": 0.87, "stable_charges": [2, 1], "further_charges_may_be_stable": true, "transition_levels": [{"charges": "+2/+1", "above_valence_band_eV": null, "below_conduction_band_eV": null}], "formation_energy_with_fermi_level_at_valence_band_top_eV": {"+2": -0.71, "+1": null}, "formation_energy_with_fermi_level_in_mid_gap_eV": 0.16, "growth_for_these_energies": {"favours_the_defect": "most", "chemical_potentials_from_elements_at_0_K_eV": {"Co": -1.53, "Cu": -0.59}, "in_equilibrium_with": ["the phases into which the crystal would decompose, in its place", "solid CuS₂ from the Materials Project", "solid Sb₂S₃ from the Materials Project", "solid Cu₉Sb₄S₁₂ (structure by analogy)", "solid CuCo₂S₄ from the Materials Project"]}}, "structure": {"cell": {"a": 6.282, "c": 18.16}, "sites": [["Cu", "6c", 0, 0, 0.0752], ["Sb", "6c", 0, 0, 0.3345], ["S", "18f", 0.0033, 0.3522, 0.9168]], "relaxed_in": "r²SCAN+rVV10", "starting_structure": "a calculated one from the Alexandria database"}, "ground_state": {"method": "r²SCAN+rVV10", "program": "our DFT code", "energy_above_hull_meV_per_atom": 38, "magnetic_order": "none"}, "notes_on_the_results": {"notes": ["Charges from +4 to 0 were calculated, in a supercell of 60 atoms whose images lie 11.3 Å apart. There, at one mean-value k-point, away from Γ, VASP relaxed 25 defect structures with PBEsol, and then, with r²SCAN+rVV10, the best at each charge that the defect held. A relaxation stops, often at its first step in the second functional, once it is predicted to gain under 4 meV more in the first or 8 meV in the second, and that gain is counted. One that runs out of steps may have up to 50 meV left. The size correction (after Kumagai and Oba) uses a static permittivity of 7.3 to 18.4 by axis, from our DFT code's perturbation theory with r²SCAN. That functional gives this crystal a direct gap of only 0.34 eV, so the permittivity is a rough one, from a coarse k-mesh that avoids the points of high symmetry.", "Aligned by the mean electrostatic potential, HSE06's valence-band top lies 0.46 eV below r²SCAN+rVV10's, and its conduction-band bottom 0.11 eV above r²SCAN+rVV10's, whose gap is 0.30 eV with the supercell's settings. These values leave out spin–orbit coupling, which narrows the ground state's gap by 0.02 eV. Unless it is said below, a deep level stays put while those edges move, so its depth changes by that edge's shift.", "The level (+2/+1) isn't settled: at a charge of +1, not every starting structure settled in the search for a distortion that traps its electron. It isn't known whether the defect can turn negative.", "At a charge of +2, it has 6 S at 2.31 Å, where Cu had 3 S at 2.21 Å, and lies 1.4 Å off the site, and one Cu atom has moved 1.6 Å away from the defect's site.", "These energies put the crystal 38 meV per atom above its competing phases of other formulas, so it is taken as level with them, which narrows the chemical potentials' range or fixes them.", "These further numbers aren't settled. With a calculated band mass of 0.13 free-electron masses, a hydrogen-like model would bind the electron at a charge of +1 by roughly 0.039 eV.", "Whether a charge more negative than +1 is stable isn't known, since that turns on an energy that this method can't give.", "These numbers aren't settled, and are only for information. With the Fermi level at the valence-band top, the formation energy came out at 0.12 eV or less at a charge of +1 and 0.98 eV or less at 0. A bound isn't a run's energy, but that of the next charge with a weakly bound carrier added.", "With the Fermi level less than 0.36 eV above the valence-band top its energy is below zero, so it would form until it had pushed the Fermi level back."]}, "run_times": {"this_property": ["Our DFT code, r²SCAN single point, 2 runs (10 atoms): 8 s (4×4×4 k-mesh) and 12 s (200 k-points) on 4 vCPUs (AMD EPYC).", "Our DFT code, r²SCAN single point with band energies (10 atoms, 100 k-points, bands at 112 k-points): 9 s on 16 vCPUs (AMD EPYC).", "Our DFT code, r²SCAN single point with band energies (10 atoms, 100 k-points, bands at 13 k-points): 15 s on 4 vCPUs (AMD EPYC).", "Our DFT code, HSE06 single point with band energies (10 atoms, 81 k-points, bands at 2 k-points): 77 s on 16 vCPUs (AMD EPYC).", "Our DFT code, HSE06 single point (10 atoms, 81 k-points): 57 s on 16 vCPUs (AMD EPYC).", "Our DFT code, r²SCAN single point with band energies (10 atoms, 98 k-points, bands at 4 k-points): 6 s on 4 vCPUs (AMD EPYC).", "Our DFT code, r²SCAN DFPT permittivity and Born charges with their ground state (10 atoms, 50 k-points): 2.4 min on 16 vCPUs (AMD EPYC).", "Our DFT code, r²SCAN DFPT Γ-point phonons with their ground state (10 atoms, 50 k-points): 8.3 min on 16 vCPUs (AMD EPYC).", "pydefect, finite-size charge corrections, 19 runs: 2 to 3 s each on 4 vCPUs (AMD EPYC), summing to 47 s.", "Its runs, timed or not, include those on the perfect crystal, and any on an element, but not those behind its hull of competing phases."]}}